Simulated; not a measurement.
{"formula": "SrEu2I6", "space_group": "P-31m", "property": "magnetic ground state among collinear orders", "method": {"name": "r²SCAN+rVV10", "program": "dft", "known_error": "On compounds whose moments are Eu's in our tests, it told rightly whether a magnet has a net moment or is an antiferromagnet in 40 of 65, gave a net moment to 25 of the 51 antiferromagnets, and gave moments to all 6 that have no magnetic order. Its competing phases and elements may have used any of our builds. Put on one zero, their energies agreed within 0.13 meV per atom in nine of ten, but about one magnetic run in fifty ended in another state."}, "notes": ["The moments are spins alone, and a site's is that within a sphere whose radius is about 0.4 of its atom's shortest bond.", "The values with spin–orbit coupling rest on a further run, with no atom moved and the spins started along c. All the others leave it out.", "r²SCAN can make the volume of a compound of divalent Eu 5% too small.", "r²SCAN puts europium's filled 4f states too high, so the real gap may be much wider than r²SCAN's.", "With spin–orbit coupling a gap in r²SCAN+rVV10 is usually too narrow, so it needn't be nearer the real one than the gap without."], "caution": "Some of these results are doubtful; see the notes after them.", "values": {"magnetic_order": "ferromagnetic", "kind_of_order_is_decided_in_this_method": false, "net_moment_μB_per_formula_unit": 14.0, "magnetisation_T": 0.4, "site_moments_μB": {"Eu": 6.93}, "with_spin_orbit": {"sizes_of_spin_moments_μB": {"Eu": 6.91}, "net_spin_moment_μB_per_formula_unit": 13.96}, "without_it_on_the_same_k_points": {"sizes_of_spin_moments_μB": {"Eu": 6.93}, "net_spin_moment_μB_per_formula_unit": 14.0}, "list_of_orders": [{"order": "parallel spins", "energy_meV_per_magnetic_atom": 0}, {"order": "spins opposed in none of the Eu–Eu pairs at 4.65 Å and all at 7.19 Å", "energy_meV_per_magnetic_atom": 0.0}, {"order": "spins opposed in 1/3 of the Eu–Eu pairs at 4.65 Å and none at 7.19 Å", "energy_meV_per_magnetic_atom": 1.2}, {"order": "spins opposed in 1/3 of the Eu–Eu pairs at 4.65 Å and all at 7.19 Å", "energy_meV_per_magnetic_atom": 1.2}, {"order": "spins opposed in all of the Eu–Eu pairs at 4.65 Å and all at 7.19 Å", "energy_meV_per_magnetic_atom": 3.5}]}, "structure": {"cell": {"a": 8.061, "c": 7.19}, "sites": [["Sr", "1a", 0, 0, 0], ["Eu", "2d", "1/3", "2/3", 0.5], ["I", "6k", 0.3431, 0, 0.2443]], "relaxed_in": "r²SCAN+rVV10", "starting_structure": "a calculated one from the Alexandria database"}, "ground_state": {"method": "r²SCAN+rVV10", "program": "dft", "energy_above_hull_meV_per_atom": 37}, "notes_on_the_results": {"notes": ["By their coarse meshes of k-points, the list's energies can be several meV off.", "The magnetic order is undecided, since the lowest states are too close to rank with confidence. One of them has opposed spins and no net moment, and the values are for another.", "This is the lowest state found from eight collinear starts. The list's distances and energies, per Eu, are from rougher runs with fewer k-points, on the structure relaxed from parallel spins. With the full k-points, and relaxed only where that promised a gain, the best other state lies within 0.1 meV per Eu of it. The gap depends on the order: in r²SCAN+rVV10 and on the same k-points, another state, with opposed spins and no net moment, has a gap that is 0.11 eV wider. In the rougher runs, an opposed order at +2.4 meV per Eu has a gap in r²SCAN+rVV10 that is 0.16 eV wider than parallel spins'. The list leaves out further states, from +2.4 up."]}}